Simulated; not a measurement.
{"formula": "PtTe", "space_group": "R-3m", "property": "relaxed structure and ground state", "method": {"name": "r²SCAN+D3", "program": "dft", "in_general": "The crystal is relaxed with density functional theory in a plane-wave PAW code, using r²SCAN+D3, with spin. That is r²SCAN, a meta-GGA functional, with the D3(BJ) correction for dispersion forces. DFT starts from a learned potential's guess (PET-MAD or PET-OMat) where that lies near the starting structure, and from the starting structure too where the guess goes far. A few collinear magnetic orders are tried wherever a moment survives, and the relaxation keeps the starting symmetry unless such an order lowers it. All this is at 0 K, for perfectly ordered crystals, without zero-point energy, spin–orbit coupling or a Hubbard U. D3 adds an attraction between pairs of atoms, whose strength goes by their elements and their numbers of neighbours. It is used with Becke–Johnson damping and without its three-body term. D4 has one, but its pair terms differ too, since they depend on charges and have other fitted numbers. In the binding between layers, chains or molecules, that difference outweighed the triples in about half of 38 crystals that we compared. For some elements the pairs' strength can change abruptly with the number of neighbours, which put steps of up to 75 meV per atom in the energies of their measured crystals as we scaled the cells. Such steps turned up with Cr, Mn, Fe, Co, Ni, Ge, Mo, Tc, Ru, Pd, In, Sn, W, Re, Tl and Pb, though seldom with some of them."}, "structure": {"cell": {"a": 3.962, "c": 20.11}, "sites": [["Pt", "6c", 0, 0, 0.1299], ["Te", "6c", 0, 0, 0.4019]], "relaxed_in": "r²SCAN+D3", "starting_structure": "a measured one from the Crystallography Open Database", "before_relaxation": {"space_group": "R-3m", "cell": {"a": 3.963, "c": 19.98}, "sites": [["Pt", "6c", 0, 0, 0.13], ["Te", "6c", 0, 0, 0.402]]}}, "values": {"volume_Å3_per_atom": 22.78, "density_g_per_cm3": 11.76, "formation_energy_eV_per_atom": -0.367, "band_gap_eV": 0.0, "magnetic_order": "none"}, "measured": ["Measured at an unlisted temperature: a = 3.963 Å and c = 19.980 Å (Zeitschrift für Kristallographie 193, 217, 1990; COD 8104022). The relaxed volume is 0.6% larger. In the measured cell, the relaxed fractional coordinates put every atom within 0.01 Å of its measured place."], "notes_on_the_results": {"notes": ["Relaxed PtTe: space group R-3m, 4 atoms in the primitive cell, 22.78 Å³ per atom, 11.76 g/cm³", "Neighbours: Pt has 3 Te at 2.60 Å and 3 Pt at 2.72 Å. Te has 3 Pt at 2.60 Å.", "The strongest bonds, judged by their lengths, form layers, and the shortest contact between those is Te–Te at 3.58 Å.", "Formation energy: −0.367 eV per atom, from fcc Pt (space group Fm-3m) and trigonal Te (space group P3_121).", "Magnetism: no moments. No lower state came from starting with parallel spins.", "Band gap (r²SCAN+D3): none, so it is a metal. The density of states at the Fermi level, averaged over about 0.1 eV, is 0.44 per eV per atom."]}, "run_times": {"this_calculation": ["r²SCAN+D3 single point, 4 runs (4 atoms): from 4 s (108 k-points, spin-polarised) to 7 s (392 k-points, spin-polarised, light settings) on 4 vCPUs (AMD EPYC), summing to 21 s.", "r²SCAN+D3 relaxation (4 atoms, 500 k-points, 6 steps): 8 s on 4 vCPUs (AMD EPYC).", "r²SCAN+D3 relaxation (4 atoms, 2,704 k-points, 6 steps): 9 s on 16 vCPUs (AMD EPYC).", "r²SCAN+D3 single point with band energies (4 atoms, 500 k-points, bands at 266 k-points): 9 s on 4 vCPUs (AMD EPYC).", "s-dftd3, D3 dispersion energies at several volumes (4 atoms): 1 s on 4 vCPUs (AMD EPYC).", "Together these used 5.0 vCPU-minutes."]}}